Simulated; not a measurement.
{"formula": "BiMnO4", "space_group": "I4_1/amd", "property": "phonon spectrum", "method": {"name": "harmonic phonons by finite displacements in r²SCAN+U", "program": "Our DFT code for the forces and phonopy 4.13 for the interpolation, with our own scripts for the force constants and sums", "known_error": "In our tests of r²SCAN, 11 of 136 crystals with a measured structure had an imaginary mode, and in 7 crystals whose lowest mode was at 20i to 73i cm⁻¹, VASP's lay within 9 cm⁻¹ of it."}, "notes": ["The force constants are from frozen waves at 4 distinct wavevectors, on a superlattice that is at least 12 Å across. The softest waves were calculated again with more k-points.", "The electrons are smeared by 0.15 eV, which weakens any anomaly that comes from the Fermi surface.", "The zone's boundary is listed only where a wave doubles the cell.", "r²SCAN can invent an imaginary mode in a magnetic metal: in our test it gave a stable ferromagnet (hcp Co) a large one, in two programs.", "The k-points can move a metal's low modes far: in our tests a denser mesh raised one by half in one metal, and made a large imaginary one real in another.", "The dispersion's lines are in the reciprocal axes of the conventional cell, and run from Γ up to the wave that doubles the primitive cell. A point with * is interpolated, which is least sure for the lowest branches, and can make a real mode imaginary.", "A negative frequency is an imaginary one.", "Wavevectors q are in the reciprocal axes of the conventional cell.", "The vibrations are calculated without spin–orbit coupling, which can shift them with such heavy atoms.", "The remaining notes are on the crystal's structure and ground state.", "r²SCAN+U can choose the wrong magnetic order, or give one to a crystal that really has none."], "caution": "Some of these results are doubtful; see the notes after them.", "values": {"has_imaginary_modes": true, "most_imaginary_frequency_cm-1": -25, "most_imaginary_at": "Γ", "highest_frequency_cm-1": 861, "optical_frequencies_at_gamma_cm-1": [-25, 53, 63, 81, 81, 105, 105, 116, 116, 161, 197, 213, 213, 218, 229, 229, 269, 269, 299, 338, 349, 349, 365, 379, 393, 692, 692, 697, 697, 718, 759, 769, 793], "frequencies_at_zone_boundary_cm-1": {"q = (1/2, 1/2, 0)": [30, 30, 54, 54, 96, 96, 117, 117, 127, 127, 148, 148, 158, 158, 224, 224, 230, 230, 263, 263, 304, 304, 321, 321, 368, 368, 377, 377, 709, 709, 730, 730, 742, 742, 782, 782], "q = (0, 0, 1)": [36, 36, 48, 48, 74, 74, 85, 85, 127, 127, 147, 147, 148, 148, 216, 216, 235, 235, 252, 252, 277, 277, 342, 342, 361, 361, 380, 380, 683, 683, 711, 711, 760, 760, 801, 801], "q = (1/2, 0, 1/2)": [49, 61, 66, 77, 93, 110, 116, 128, 128, 129, 147, 153, 175, 208, 233, 233, 239, 242, 252, 276, 301, 306, 319, 328, 336, 355, 406, 431, 692, 699, 716, 719, 743, 755, 759, 849]}, "dispersion_cm-1": {"(ζ, 0, 0)": {"ζ = 0": [-25, 0, 0, 0, 53, 63, 81, 81, 105, 105, 116, 116, 161, 197, 213, 213, 218, 229, 229, 269, 269, 299, 338, 349, 349, 365, 379, 393, 692, 692, 697, 697, 718, 759, 769, 793], "ζ = 1/2*": [-6, 26, 40, 68, 76, 86, 90, 101, 105, 133, 137, 147, 153, 176, 215, 219, 224, 236, 241, 275, 281, 312, 315, 346, 353, 361, 383, 385, 689, 706, 713, 724, 746, 748, 770, 797], "ζ = 1": [36, 36, 48, 48, 74, 74, 85, 85, 127, 127, 147, 147, 148, 148, 216, 216, 235, 235, 252, 252, 277, 277, 342, 342, 361, 361, 380, 380, 683, 683, 711, 711, 760, 760, 801, 801]}, "(ζ, ζ, 0)": {"ζ = 0": [-25, 0, 0, 0, 53, 63, 81, 81, 105, 105, 116, 116, 161, 197, 213, 213, 218, 229, 229, 269, 269, 299, 338, 349, 349, 365, 379, 393, 692, 692, 697, 697, 718, 759, 769, 793], "ζ = 1/4*": [-19, 40, 45, 53, 64, 71, 93, 96, 112, 122, 139, 145, 154, 179, 216, 222, 224, 228, 239, 285, 288, 289, 322, 346, 350, 373, 381, 383, 697, 709, 714, 717, 717, 754, 769, 793], "ζ = 1/2": [30, 30, 54, 54, 96, 96, 117, 117, 127, 127, 148, 148, 158, 158, 224, 224, 230, 230, 263, 263, 304, 304, 321, 321, 368, 368, 377, 377, 709, 709, 730, 730, 742, 742, 782, 782]}, "(0, 0, ζ)": {"ζ = 0": [-25, 0, 0, 0, 53, 63, 81, 81, 105, 105, 116, 116, 161, 197, 213, 213, 218, 229, 229, 269, 269, 299, 338, 349, 349, 365, 379, 393, 692, 692, 697, 697, 718, 759, 769, 793], "ζ = 1/2*": [45, 45, 71, 71, 92, 101, 104, 104, 123, 123, 139, 168, 171, 171, 190, 229, 247, 256, 256, 282, 297, 297, 326, 329, 329, 361, 411, 438, 689, 689, 698, 698, 741, 747, 774, 859], "ζ = 1": [36, 36, 48, 48, 74, 74, 85, 85, 127, 127, 147, 147, 148, 148, 216, 216, 235, 235, 252, 252, 277, 277, 342, 342, 361, 361, 380, 380, 683, 683, 711, 711, 760, 760, 801, 801]}}, "density_of_states": {"bin_width_cm-1": 50, "percent_of_modes": [4, 11, 16, 7, 12, 9, 10, 5, 3, 0, 0, 0, 0, 3, 11, 5, 2, 0], "percent_imaginary": 0.1}, "mean_frequency_cm-1": null, "zero_point_energy_meV_per_atom": null, "vibrational_entropy_J_per_K_mol_atoms": null, "isochoric_heat_capacity_J_per_K_mol_atoms": null}, "structure": {"origin_choice": 2, "cell": {"a": 7.245, "c": 6.39}, "sites": [["Bi", "4a", 0, 0.75, 0.125], ["Mn", "4b", 0, 0.25, 0.375], ["O", "16h", 0, 0.0726, 0.2011]], "relaxed_in": "r²SCAN+U (U = 1.7 eV on Mn)", "starting_structure": "a calculated one, made by putting other elements into a structure from the Materials Project or the Crystallography Open Database and relaxing it with the learned potential PET-OMat"}, "ground_state": {"method": "r²SCAN+U", "program": "our DFT code", "energy_above_hull_meV_per_atom": 174, "magnetic_order": "ferromagnetic", "kind_of_order_is_decided_in_this_method": false}, "notes_on_the_results": {"notes": ["There are imaginary modes at 1 of the 4 wavevectors that were calculated. The lowest calculated mode is 25i cm⁻¹ at Γ. It has 66% of its kinetic energy on O and 30% on Bi, and moves the atoms mostly along c. O moves furthest. So the crystal, as calculated, would probably distort at 0 K, unless zero-point motion prevents it. Heat can make such a structure stable, which harmonic phonons can't show.", "The sums over the modes don't count as values, since they need every mode to be real. With every imaginary mode, which is 0.1% of all, taken as a real one of the same size, the sums over the zone give a mean frequency of 323 cm⁻¹, a zero-point energy of 60.1 meV per atom, and at 298 K an entropy of 25.0 and a heat capacity of 19.7 J/(K·mol of atoms). The lowest gap in the spectrum runs from 438 to 683 cm⁻¹.", "It's calculated as a metal, without LO–TO splitting, so if the real crystal has a gap, the top of each band of modes may be too low.", "The forces are those of its calculated ferromagnetic order at 0 K.", "The remaining notes are on the crystal's structure and ground state.", "The magnetic order is undecided, since the lowest states are too close to rank with confidence.", "The gap depends on the order: in r²SCAN+U and on the same k-points, another state, with opposed spins and no net moment, has a gap of 0.41 eV.", "The crystal comes out as a metal with its U, which suits insulators: a U favours moments, and an order of charges or orbitals that would open a gap can be missed."]}, "run_times": {"this_property": ["Our DFT code, r²SCAN+U single point, 38 runs (spin-polarised): from 12 s (12 atoms, 8×8×8 k-mesh) to 4.9 min (12 atoms, 1,400 k-points) on 16 vCPUs (Intel Xeon), summing to 1.8 h.", "phonopy, phonon spectrum and thermal properties from given force constants (12 atoms): 2 s on 4 vCPUs (Intel Xeon).", "phonopy, phonon density of states from given force constants (12 atoms): 2 s on 4 vCPUs (Intel Xeon).", "phonopy, phonon dispersion from given force constants (12 atoms): 1 s on 4 vCPUs (Intel Xeon).", "Together these used 29 vCPU-hours."]}}